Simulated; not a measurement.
{"formula": "LaRuZn", "space_group": "P2_1/c", "property": "relaxed structure and formation energy", "method": {"name": "r²SCAN", "program": "dft", "known_error": "On alloys and other crystals with few anions or none in our tests, it missed measured formation enthalpies by 0.05 eV per atom and volumes by 1.5% on average. Its competing phases and elements may have used any of our builds. Put on one zero, their energies agreed within 0.13 meV per atom in nine of ten, but about one magnetic run in fifty ended in another state."}, "notes": ["The hull is built from a list of measured and predicted phases of these elements, in the same method. Most of those were relaxed by a learned potential and then loosely by DFT, which in a few left the potential's cell as it was.", "In our tests the cohesive energies of 22 transition metals missed by 0.4 eV per atom on average, and a compound carries its elements' errors in proportion.", "The states at the Fermi level are averaged over about 0.1 eV.", "The formation energy is relative to double hcp La, hcp Ru and hcp Zn.", "Our list of phases has no other structure of this formula, so none was compared."], "values": {"formation_energy_eV_per_atom": -0.281, "energy_above_hull_meV_per_atom": 65, "cohesive_energy_eV_per_atom": 4.18, "band_gap_eV": 0.0, "states_at_fermi_level_per_eV_per_atom": 0.5, "unenhanced_sommerfeld_coefficient_mJ_per_K2_per_mol_of_atoms": 1.17, "density_g_per_cm3": 7.97, "volume_Å3_per_atom": 21.22, "magnetic_order": "none", "dimensions_of_bonding": 3, "is_polar": false, "nearest_neighbours_Å": {"Ru–Ru": 2.58, "Ru–Zn": 2.58, "La–Ru": 2.63}, "neighbours": {"La": "5 Ru (1 at 2.63 and 4 at 3.10 to 3.41 Å), 6 Zn at 3.23 to 3.44 Å and 4 La (1 at 3.72, 2 at 3.77 and 1 at 3.78 Å)", "Ru": "1 Ru at 2.58 Å, 3 Zn (1 at 2.58 and 2 at 2.62 Å) and 5 La (1 at 2.63 and 4 at 3.10 to 3.41 Å)", "Zn": "3 Ru (1 at 2.58 and 2 at 2.62 Å), 1 Zn at 2.76 Å and 6 La at 3.23 to 3.44 Å"}, "lowest_mixture_of_other_formulas": [{"formula": "LaRuZn2", "space_group": "Pnma", "share_of_atoms": 0.5, "formation_energy_eV_per_atom": -0.367, "structure_is_by_analogy": true}, {"formula": "La5Ru3Zn2", "space_group": "I2_13", "share_of_atoms": 0.417, "formation_energy_eV_per_atom": -0.392, "structure_is_by_analogy": true}, {"formula": "Ru", "share_of_atoms": 0.083}], "energy_above_that_mixture_meV_per_atom": 65}, "structure": {"cell": {"a": 6.148, "b": 5.804, "c": 7.652, "beta": 111.19}, "sites": [["La", "4e", 0.1938, 0.0885, 0.3677], ["Ru", "4e", 0.19, 0.6185, 0.5602], ["Zn", "4e", 0.4064, 0.5923, 0.3221]], "relaxed_in": "r²SCAN", "before_relaxation": {"source": "a calculated one from the Alexandria database", "space_group": "P2_1/c", "cell": {"a": 6.167, "b": 5.696, "c": 7.837, "beta": 111.01}, "sites": [["La", "4e", 0.1902, 0.093, 0.3729], ["Ru", "4e", 0.1864, 0.6265, 0.5466], ["Zn", "4e", 0.4102, 0.5923, 0.3144]]}}, "notes_on_the_results": {"notes": ["DFT reaches this structure both by itself and after a learned potential has taken the relaxation's first steps. No distortion of lower symmetry was looked for, except any that an order of spins or orbitals brings, so the crystal may be unstable against one.", "No lower state came from starting with parallel or opposed spins."]}, "run_times": {"relaxation_and_ground_state": ["The learned potential PET-MAD, first guess at the structure, which DFT may not use (12 atoms): 13 s on 4 vCPUs (AMD EPYC).", "r²SCAN single point, 4 runs (12 atoms): from 15 s (120 k-points, light settings) to 21 s (36 k-points, spin-polarised) on 4 vCPUs (AMD EPYC), summing to 74 s.", "r²SCAN single point, 9 runs: from 11 s (12 atoms, 120 k-points, spin-polarised, light settings) to 19 s (24 atoms, 72 k-points, spin-polarised, light settings) on 16 vCPUs (AMD EPYC), summing to 2.2 min.", "r²SCAN relaxation, 2 runs (12 atoms): 16 s (72 k-points, 7 steps) and 23 s (144 k-points, 8 steps) on 16 vCPUs (AMD EPYC).", "r²SCAN single point with band energies (12 atoms, 180 k-points, bands at 272 k-points): 25 s on 16 vCPUs (AMD EPYC).", "Together these used 58 vCPU-minutes."]}}